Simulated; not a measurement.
{"defect": "a vacancy of Si", "place": "4.6 Å into the Si from interface 1, the upper (001) face of Si under HfSiO₄", "stack": "HfSiO₄ on Si(001)", "series": ["the Si vacancy in a stack of HfSiO₄ on Si(001), by its depth at interface 1, the upper (001) face of Si under HfSiO₄"], "model": "The clean cell has 234 atoms and is 10.9 × 10.9 Å in the plane. It repeats 17 Å of Si and 16 Å of amorphous HfSiO₄, with no vacuum. The cell is a periodic stack of 17 Å of Si(001), at its own r²SCAN lattice in the plane, and 16 Å of amorphous HfSiO₄, of about 5.5 g/cm³. The channel's two faces have 24 Si–O and 4 Si–H bonds, and 2 Si–Si between their own atoms. The film has just enough oxygen to close every shell. The learned potentials NEP89 and PET-MAD melted the film and cooled it over about 160 ps, with restraints that kept the faces' chosen bonds, the layers and a small dipole, and kept it from crystallising. It was chosen from several such quenches for a clean gap and a weak field in the channel, in r²SCAN. r²SCAN made and undid 24 defects in it, to let it settle, and relaxed its atoms and its period. A real interface has many local structures, and this is only one model.", "method": "Plane-wave PAW DFT in our DFT code, with waves that fade out about a cutoff of 510 eV and end at 561, the one k-point (¼, ¼, ¼) and 0.01 eV of Gaussian smearing. The meta-GGA r²SCAN and the screened hybrid HSE06 each relaxed all the atoms, at a fixed lattice. The learned potential PET-MAD, which knows no charge, relaxed 66 starts near this site and proposed 28 forms. Rough neutral single points, and then the relaxed states' orbitals, suggested which charges could be stable with the Fermi level between about -0.2 and 1.4 eV on HSE06's scale below. No charge past ±4 was tried, nor past ±2 in a cell that differs from the clean one only by an O atom or an added H. r²SCAN relaxed the likeliest forms, and some that were built by rule, with the charge +2, +1, 0, −1, −2, −3 or −4. In each charge that it held, it also relaxed any new form among the lowest two that another learned potential found from those forms and 32 or more distortions. That search had two rounds, whose starts and forms are counted together, repeats included. The second had more and other distortions, and handed up to twice as many forms to r²SCAN. HSE06 relaxed the lowest of them and further starts, with the charge +2, +1, 0, −1 or −2. Each charge's lowest state was then solved again, in every functional, with a free spin and a search for lower electronic states. A charge counts only if it stays at the defect. Its periodic images are removed by this study's own solution of Komsa and Pasquarello's model, with a Gaussian charge and a fitted dipole between layers of calculated permittivity, lined up at the far atoms. As a check, HSE06 relaxed each state again in a cell of twice the area, without that search. A layer's band edges are calculated apart, in the same functional on a k-mesh, and lined up by the potential at its inner atoms. They are the bulk material's, and lack a thin layer's confinement, though a monolayer's are those of the lone sheet. A crystal's have r²SCAN's shift from spin–orbit coupling, which nothing else has, and a glass's lie in the tails of its bands. No energy has vibrations or temperature.", "known_errors": "Against 10 measured levels of dangling bonds at Si and SiC under SiO₂, HSE06 was 0.58 eV off on average (28% of the gap). That failed our check, as it did no better between like cases than predicting no change. On Si its +1/0 levels were on average 0.31 eV too low (28%), and its 0/−1 levels 0.13 eV too high (12%). On SiC those of a C adatom over a second-layer C, which may not be the measured centre, were 2.01 eV too high (62%). Against 46 measured levels of main-group defects in bulk crystals, placed in the middle of such stacks' channels, HSE06 gave a value for 43, and was 0.13 eV off on average (7% of the gap). That missed our marks, but beat predicting no change between like cases. Against 24 measured levels of transition metals placed likewise, HSE06 was 0.18 eV off on average (13% of the gap). That passed our check. Against 9 measured levels in insulators, which are less surely assigned, HSE06 gave a value for 7, and was 0.54 eV off on average (8% of the insulator's calculated gap), mostly too low. That missed our marks, but beat predicting no change between like cases. Against 36 measured valence offsets at insulators, HSE06 was 0.73 eV off on average (36% of their size), mostly too low. That missed our marks, but beat predicting no change between like cases. HSE06's isotropic hyperfine couplings were a median of 22% from 9 measured ones. That missed our marks, but beat predicting no change between like cases. A 4×4 k-mesh moved r²SCAN's formation energies of seven defects by up to 0.03 eV (about 1%) in a stack on Si that is 12 Å wide, and a Si vacancy's by 0.18 eV (about 5%) in one of 11 Å. The search for forms had one round unless the method says two, and it can miss a lower one, above all in a glass. After one round, a harder search put some charge over 0.1 eV lower in r²SCAN in 18 of 70 random defects, by 0.55 eV on average (19% of those formation energies) and up to 1.3. After two, a third round did so in 8 of 50 others, by 0.47 eV on average (23% of those formation energies) and up to 1.0. A state with fewer than two unpaired electrons had our DFT code's light search for lower electronic states, and its standard one lowered none of 180 such states. In 139 defects, VASP's r²SCAN levels on the same structures differed by 0.02 eV on average (0.8% of the first layer's HSE06 gap).", "notes": ["In r²SCAN charge +2 lies 1.06 eV lower, by its relaxation alone, once the defect has moved to a site nearby, which isn't counted here.", "In r²SCAN charge +1 lies 0.34 eV lower, by its relaxation alone, once the defect has moved to a site nearby, which isn't counted here.", "In r²SCAN charge 0 lies 0.79 eV lower, by its relaxation alone, once the defect has moved to a site nearby, which isn't counted here.", "In r²SCAN charge −1 lies 0.22 eV lower, by its relaxation alone, once the defect has moved to a site nearby, which isn't counted here.", "In r²SCAN charge −2 lies 0.57 eV lower, by its relaxation alone, once the defect has moved to a site nearby, which isn't counted here.", "In charge −2 the atoms ended in different forms in HSE06 and r²SCAN, so part of their difference is one of structure.", "A cell of twice the area moves HSE06's energy of charge +1 by +0.17 eV and −1 by +0.17 eV, so the values aren't converged to better than that.", "At a level outside the gap of Si, one of the two charges would in time give its carrier to those bands. It stays at the defect here, since this thin cell's gap is wider or its own atoms hold it."], "conventions": "Edges, levels and orbitals count from each functional's own valence edge of Si, where that layer comes nearest to the defect. A formation energy has the Fermi level there, and exchanges atoms with Si. A solid element has its r²SCAN structure, a dense k-mesh, and no spin unless it's Cr, Mn, Fe, Co or Ni. Atoms keep their numbers in the clean stack. The near atoms' places count from the defect's centre, with z across the layers. Each is at its periodic image nearest that, so a bond may cross the cell's edge. An IAO charge is an atom's charge in our DFT code's intrinsic atomic orbitals. A distortion includes any shift of whole layers against each other, which so small a cell can exaggerate.", "the_site_in_the_clean_stack_in_HSE06": {"atoms": [{"atom": "Si73", "bonds_angstrom": ["Si 2.314", "Si 2.333", "Si 2.337", "Si 2.339"], "bond_angles_degrees": [106.5, 107.3, 108.2, 109.0, 110.2, 115.5], "iao_charge": -0.01}], "distances_between_its_neighbours_angstrom": [3.72, 3.75, 3.78, 3.81, 3.81, 3.95]}, "band_edges_eV": {"HSE06": {"Si": {"valence": 0.0, "conduction": 1.13}, "amorphous HfSiO₄": {"valence": -2.8, "conduction": 3.09}}, "HISS": {"Si": {"valence": 0.0, "conduction": 1.41}, "amorphous HfSiO₄": {"valence": -3.21, "conduction": 3.52}}, "TASK": {"Si": {"valence": 0.0, "conduction": 1.0}, "amorphous HfSiO₄": {"valence": -2.56, "conduction": 3.16}}, "r²SCAN": {"Si": {"valence": 0.0, "conduction": 0.76}, "amorphous HfSiO₄": {"valence": -2.26, "conduction": 2.49}}, "G₀W₀ from HSE06, in the bulk crystal, on HSE06's scale, with no like correction to the defect's levels": {"known_error": "G₀W₀'s edges aren't shown to be better than the hybrids'. It has no vertex terms or vibrations, its gap of Si is 1.41 eV, or 26% over the 1.12 measured at room temperature, and a start from r²SCAN made seven crystals' gaps 6 to 15% narrower.", "Si": {"valence": -0.55, "conduction": 0.86}}}, "lowest held charges as the Fermi level rises through the gap of Si": {"HSE06": ["+1", "0", "−1", "−2"], "HISS": ["+1", "0", "−1", "−2"], "TASK": ["0", "−1", "−2"], "r²SCAN": ["0", "−1"]}, "charge_transition_levels": [{"charges": "+2/+1", "eV": {"HSE06": -0.17, "HISS": -0.07, "TASK": -0.37, "r²SCAN": -0.28}, "against Si": {"under the valence edge": ["HSE06", "HISS", "TASK", "r²SCAN"]}, "in_HSE06": {"both_charges_can_be_the_lowest": true, "mass_weighted_distortion_angstrom_root_u": 2.4, "from the edges of Si, eV": {"over_valence": -0.17, "under_conduction": 1.29}, "from the edges of amorphous HfSiO₄, eV": {"over_valence": 2.64, "under_conduction": 3.26}, "at the fixed atoms of charge +2": {"vertical_level_eV": 0.01, "relaxation_energy_eV": 0.17}, "eV in a cell of twice the area": -0.14}}, {"charges": "+1/0", "eV": {"HSE06": 0.01, "HISS": 0.28, "TASK": -0.19, "r²SCAN": -0.05}, "against Si": {"in the gap": ["HSE06", "HISS"], "under the valence edge": ["TASK", "r²SCAN"]}, "in_HSE06": {"both_charges_can_be_the_lowest": true, "mass_weighted_distortion_angstrom_root_u": 6.5, "from the edges of Si, eV": {"over_valence": 0.01, "under_conduction": 1.11}, "from the edges of amorphous HfSiO₄, eV": {"over_valence": 2.82, "under_conduction": 3.08}, "at the fixed atoms of charge +1": {"vertical_level_eV": 0.37, "relaxation_energy_eV": 0.36}, "eV in a cell of twice the area": -0.15}}, {"charges": "0/−1", "eV": {"HSE06": 0.79, "HISS": 1.0, "TASK": 0.63, "r²SCAN": 0.51}, "against Si": {"in the gap": ["HSE06", "HISS", "TASK", "r²SCAN"]}, "in_HSE06": {"both_charges_can_be_the_lowest": true, "mass_weighted_distortion_angstrom_root_u": 6.5, "note": "The two charges differ in their bonds, so the distortion and any relaxation energy include that rebonding, which may have a barrier.", "from the edges of Si, eV": {"over_valence": 0.79, "under_conduction": 0.33}, "from the edges of amorphous HfSiO₄, eV": {"over_valence": 3.6, "under_conduction": 2.3}, "at the fixed atoms of charge 0": {"vertical_level_eV": 1.15, "relaxation_energy_eV": 0.36}, "at the fixed atoms of charge −1": {"vertical_level_eV": 0.33, "relaxation_energy_eV": 0.46}, "eV in a cell of twice the area": 0.95}}, {"charges": "−1/−2", "eV": {"HSE06": 1.06, "HISS": 1.4, "TASK": 0.93, "r²SCAN": 0.82}, "against Si": {"in the gap": ["HSE06", "HISS", "TASK"], "over the conduction edge": ["r²SCAN"]}, "in_HSE06": {"both_charges_can_be_the_lowest": true, "mass_weighted_distortion_angstrom_root_u": 3.0, "note": "The two charges differ in their bonds, so the distortion and any relaxation energy include that rebonding, which may have a barrier.", "from the edges of Si, eV": {"over_valence": 1.06, "under_conduction": 0.07}, "from the edges of amorphous HfSiO₄, eV": {"over_valence": 3.86, "under_conduction": 2.04}, "at the fixed atoms of charge −1": {"vertical_level_eV": 1.34, "relaxation_energy_eV": 0.28}, "at the fixed atoms of charge −2": {"vertical_level_eV": 0.85, "relaxation_energy_eV": 0.2}, "eV in a cell of twice the area": 0.94}}], "U = E(q+1) + E(q−1) − 2E(q), in eV, by q": {"+1": {"HSE06": 0.18, "HISS": 0.35, "TASK": 0.18, "r²SCAN": 0.23}, "0": {"HSE06": 0.78, "HISS": 0.73, "TASK": 0.82, "r²SCAN": 0.56}, "−1": {"HSE06": 0.26, "HISS": 0.4, "TASK": 0.31, "r²SCAN": 0.31}}, "charge_states": [{"charge": "+2", "formation_energy_eV": {"HSE06": 3.42, "HISS": 3.65, "r²SCAN": 3.5}, "in_HSE06": {"net_spin_moment_mu_B": 0, "atoms": [{"atom": "Si81", "bonds_angstrom": {"Si89": 2.371, "Si78": 2.387, "Si94": 2.402}, "bond_angles_degrees": [95.5, 95.8, 105.8], "iao_charge": -0.05, "iao_charge_in_the_clean_stack": -0.01}, {"atom": "Si66", "bonds_angstrom": {"Si74": 2.389, "Si57": 2.397, "Si58": 2.456}, "bond_angles_degrees": [99.6, 102.2, 108.5], "iao_charge": -0.02, "iao_charge_in_the_clean_stack": 0.0}, {"atom": "Si82", "bonds_angstrom": {"Si91": 2.303, "Si76": 2.312, "Si90": 2.316}, "bond_angles_degrees": [109.3, 110.9, 118.3], "iao_charge": 0.09, "iao_charge_in_the_clean_stack": -0.01}, {"atom": "Si65", "bonds_angstrom": {"Si59": 2.316, "Si62": 2.32, "Si80": 2.321}, "bond_angles_degrees": [115.5, 116.7, 117.1], "iao_charge": 0.18, "iao_charge_in_the_clean_stack": 0.0}], "distances_across_the_defect_angstrom": {"Si81–Si66": 2.8, "Si66–Si82": 3.68, "Si81–Si82": 3.75, "Si81–Si65": 3.79, "Si66–Si65": 4.01, "Si82–Si65": 4.24}, "largest_move_of_a_host_atom_angstrom": {"within 5 Å": 0.49, "beyond": 0.31}, "localised_orbitals": [{"eV": 0.02, "spin": "both", "filling": 0.0, "share_on_the_near_atoms": 0.61, "largest_shares": {"Si65": 0.27, "Si82": 0.06, "Si66": 0.06}}, {"eV": 0.32, "spin": "both", "filling": 0.0, "share_on_the_near_atoms": 0.64, "largest_shares": {"Si82": 0.27, "Si65": 0.11}}, {"eV": 0.89, "spin": "both", "filling": 0.0, "share_on_the_near_atoms": 0.61, "largest_shares": {"Si81": 0.17, "Si66": 0.16, "Si58": 0.08, "Si94": 0.04}}], "included_correction_for_periodic_images_eV": 0.07, "near_atoms_angstrom": {"Si81": [-0.98, 1.32, 0.96], "Si66": [1.09, 1.35, -0.92], "Si82": [1.51, -1.44, 1.45], "Si65": [-1.63, -1.56, -1.41], "Si94": [-2.46, 0.09, 2.4], "Si58": [2.52, 0.03, -2.41], "Si57": [-0.04, 2.7, -2.54], "Si59": [0.0, -2.74, -2.56], "Si89": [0.0, 2.62, 2.69], "Si78": [-2.67, 2.71, 0.0], "Si74": [2.68, 2.72, 0.23], "Si91": [0.06, -2.73, 2.69], "Si62": [-2.81, 0.04, -2.61], "Si90": [2.61, 0.04, 2.85], "Si76": [2.77, -2.75, 0.03], "Si80": [-2.81, -2.77, 0.18], "Si97": [-1.21, -1.19, 3.86]}}, "change of HSE06's formation energy in a cell of twice the area, eV": 0.13, "higher_forms_without_the_electronic_search": {"r²SCAN": [{"eV_higher": 0.42, "net_spin_moment_mu_B": 0, "new_bonds_angstrom": {"Si81–O106": 1.89, "O174–Hf196": 2.27}, "broken_bonds_angstrom": {"O105–Hf196": 3.06, "O107–Hf172": 3.21, "O111–Hf196": 3.7}}]}}, {"charge": "+1", "formation_energy_eV": {"HSE06": 3.26, "HISS": 3.58, "r²SCAN": 3.22}, "in_HSE06": {"net_spin_moment_mu_B": 1, "atoms": [{"atom": "Si81", "bonds_angstrom": {"Si89": 2.376, "Si78": 2.4, "Si94": 2.408}, "bond_angles_degrees": [94.6, 94.7, 104.7], "iao_charge": -0.02, "iao_charge_in_the_clean_stack": -0.01}, {"atom": "Si66", "bonds_angstrom": {"Si74": 2.385, "Si57": 2.401, "Si58": 2.467}, "bond_angles_degrees": [98.9, 102.2, 108.8], "iao_charge": -0.02, "iao_charge_in_the_clean_stack": 0.0}, {"atom": "Si82", "bonds_angstrom": {"Si91": 2.307, "Si76": 2.316, "Si90": 2.324}, "bond_angles_degrees": [108.5, 111.0, 117.4], "iao_charge": 0.09, "iao_charge_in_the_clean_stack": -0.01}, {"atom": "Si65", "bonds_angstrom": {"Si80": 2.327, "Si59": 2.342, "Si62": 2.35}, "bond_angles_degrees": [109.8, 110.0, 111.1], "iao_charge": -0.04, "iao_charge_in_the_clean_stack": 0.0}], "distances_across_the_defect_angstrom": {"Si81–Si66": 2.74, "Si81–Si65": 3.49, "Si66–Si82": 3.66, "Si81–Si82": 3.69, "Si66–Si65": 3.78, "Si82–Si65": 3.94}, "largest_move_of_a_host_atom_angstrom": {"within 5 Å": 0.53, "beyond": 0.31}, "hirshfeld_spins": {"Si65": 0.43, "Si66": 0.07}, "hyperfine_couplings_MHz": [{"atom": "Si65", "isotope": "Si-29", "isotropic": -249.7, "principal_values": [-358.5, -195.6, -194.9]}, {"atom": "Si66", "isotope": "Si-29", "isotropic": -105.0, "principal_values": [-119.1, -99.2, -96.7]}, {"atom": "Si51", "isotope": "Si-29", "isotropic": -26.5, "principal_values": [-35.9, -22.3, -21.3]}, {"atom": "Si82", "isotope": "Si-29", "isotropic": 6.8, "principal_values": [3.9, 5.4, 11.1]}], "localised_orbitals": [{"eV": 0.35, "spin": "down", "filling": 0.0, "share_on_the_near_atoms": 0.63, "largest_shares": {"Si82": 0.25, "Si66": 0.07, "Si65": 0.05, "Si91": 0.04}}, {"eV": 0.46, "spin": "up", "filling": 0.0, "share_on_the_near_atoms": 0.64, "largest_shares": {"Si82": 0.33}}, {"eV": 0.77, "spin": "down", "filling": 0.0, "share_on_the_near_atoms": 0.66, "largest_shares": {"Si65": 0.29, "Si82": 0.08, "Si62": 0.04}}], "included_correction_for_periodic_images_eV": 0.01, "near_atoms_angstrom": {"Si81": [-0.94, 1.31, 0.94], "Si66": [1.1, 1.37, -0.89], "Si65": [-1.46, -1.39, -1.2], "Si82": [1.48, -1.43, 1.43], "Si94": [-2.44, 0.11, 2.39], "Si58": [2.52, 0.03, -2.4], "Si57": [-0.04, 2.7, -2.54], "Si59": [-0.06, -2.73, -2.53], "Si89": [0.0, 2.62, 2.69], "Si62": [-2.78, -0.01, -2.57], "Si78": [-2.66, 2.7, 0.0], "Si91": [0.06, -2.73, 2.7], "Si74": [2.7, 2.74, 0.23], "Si90": [2.6, 0.04, 2.84], "Si76": [2.77, -2.75, 0.02], "Si80": [-2.79, -2.74, 0.16], "Si97": [-1.2, -1.17, 3.87]}}, "change of HSE06's formation energy in a cell of twice the area, eV": 0.17, "higher_forms_without_the_electronic_search": {"r²SCAN": [{"eV_higher": 0.52, "net_spin_moment_mu_B": 1, "new_bonds_angstrom": {"Si65–Si94": 2.34, "Si66–Si81": 2.47, "Si82–Si94": 2.35}, "broken_bonds_angstrom": {"Si86–Si94": 3.66, "Si94–Si102": 5.24, "O107–Hf172": 3.63}}, {"eV_higher": 0.58, "net_spin_moment_mu_B": 1, "new_bonds_angstrom": {"Si81–O106": 1.9, "O174–Hf196": 2.28}, "broken_bonds_angstrom": {"O105–Hf196": 3.03, "O107–Hf172": 3.16, "O111–Hf196": 3.67}}]}}, {"charge": "0", "formation_energy_eV": {"HSE06": 3.27, "HISS": 3.86, "r²SCAN": 3.17}, "in_HSE06": {"net_spin_moment_mu_B": 0, "atoms": [{"atom": "Si81", "bonds_angstrom": {"Si89": 2.356, "Si78": 2.368, "Si94": 2.436}, "bond_angles_degrees": [94.0, 94.2, 106.2], "iao_charge": 0.0, "iao_charge_in_the_clean_stack": -0.01}, {"atom": "Si66", "bonds_angstrom": {"Si57": 2.368, "Si74": 2.371, "Si58": 2.49}, "bond_angles_degrees": [99.1, 100.6, 109.9], "iao_charge": -0.04, "iao_charge_in_the_clean_stack": 0.0}, {"atom": "Si82", "bonds_angstrom": {"Si91": 2.334, "Si76": 2.354, "Si90": 2.497}, "bond_angles_degrees": [94.3, 99.9, 105.9], "iao_charge": 0.01, "iao_charge_in_the_clean_stack": -0.01}, {"atom": "Si65", "bonds_angstrom": {"Si80": 2.354, "Si59": 2.359, "Si62": 2.5}, "bond_angles_degrees": [100.1, 100.1, 108.2], "iao_charge": -0.03, "iao_charge_in_the_clean_stack": 0.0}], "distances_across_the_defect_angstrom": {"Si81–Si66": 2.69, "Si82–Si65": 2.85, "Si81–Si65": 3.37, "Si81–Si82": 3.43, "Si66–Si82": 3.47, "Si66–Si65": 3.62}, "largest_move_of_a_host_atom_angstrom": {"within 5 Å": 0.55, "beyond": 0.29}, "localised_orbitals": [{"eV": 1.11, "spin": "both", "filling": 0.0, "share_on_the_near_atoms": 0.65, "largest_shares": {"Si82": 0.18, "Si65": 0.16, "Si62": 0.07, "Si90": 0.06}}, {"eV": 1.41, "spin": "both", "filling": 0.0, "share_on_the_near_atoms": 0.52, "largest_shares": {"Si66": 0.12, "Si81": 0.11, "Si58": 0.07, "Si78": 0.04}}], "included_correction_for_periodic_images_eV": 0.0, "near_atoms_angstrom": {"Si81": [-0.93, 1.42, 0.92], "Si65": [-1.1, -1.42, -0.87], "Si66": [1.08, 1.47, -0.87], "Si82": [1.0, -1.41, 1.05], "Si94": [-2.42, 0.14, 2.36], "Si58": [2.51, 0.07, -2.34], "Si62": [-2.56, -0.04, -2.36], "Si90": [2.38, -0.08, 2.65], "Si59": [-0.01, -2.76, -2.48], "Si57": [0.0, 2.77, -2.53], "Si89": [-0.01, 2.66, 2.71], "Si78": [-2.66, 2.75, 0.02], "Si76": [2.69, -2.73, 0.07], "Si91": [0.04, -2.74, 2.71], "Si80": [-2.73, -2.74, 0.21], "Si74": [2.72, 2.77, 0.23], "Si97": [-1.22, -1.17, 3.85]}}, "change of HSE06's formation energy in a cell of twice the area, eV": 0.0, "higher_forms_without_the_electronic_search": {"r²SCAN": [{"eV_higher": 0.07, "net_spin_moment_mu_B": 0}, {"eV_higher": 1.07, "net_spin_moment_mu_B": 0, "new_bonds_angstrom": {"Si65–Si82": 2.44, "Si66–Si81": 2.39, "Si78–Si94": 2.59, "Si81–Si82": 2.28, "Si81–Si90": 2.43}, "broken_bonds_angstrom": {"Si78–Si81": 4.06, "Si81–Si94": 3.59, "Si82–Si90": 3.49}}, {"eV_higher": 1.2, "net_spin_moment_mu_B": 0, "new_bonds_angstrom": {"Si81–O106": 1.91}, "broken_bonds_angstrom": {"O111–Hf196": 3.39}}]}}, {"charge": "−1", "formation_energy_eV": {"HSE06": 4.06, "HISS": 4.86, "r²SCAN": 3.68}, "in_HSE06": {"net_spin_moment_mu_B": 1, "atoms": [{"atom": "Si81", "bonds_angstrom": {"Si78": 2.431, "Si94": 2.445, "Si89": 2.528, "Si66": 2.634}, "bond_angles_degrees": [85.1, 90.9, 93.0, 94.9, 105.0, 164.1], "iao_charge": 0.06, "iao_charge_in_the_clean_stack": -0.01}, {"atom": "Si66", "bonds_angstrom": {"Si74": 2.367, "Si57": 2.386, "Si58": 2.438, "Si81": 2.634}, "bond_angles_degrees": [97.4, 99.7, 102.4, 108.9, 109.2, 136.6], "iao_charge": -0.08, "iao_charge_in_the_clean_stack": 0.0}, {"atom": "Si82", "bonds_angstrom": {"Si91": 2.327, "Si76": 2.333, "Si90": 2.346}, "bond_angles_degrees": [104.4, 106.9, 111.4], "iao_charge": -0.07, "iao_charge_in_the_clean_stack": -0.01}, {"atom": "Si65", "bonds_angstrom": {"Si80": 2.353, "Si62": 2.373, "Si59": 2.418}, "bond_angles_degrees": [101.2, 101.5, 106.4], "iao_charge": -0.14, "iao_charge_in_the_clean_stack": 0.0}], "distances_across_the_defect_angstrom": {"Si81–Si66": 2.63, "Si81–Si65": 2.72, "Si81–Si82": 3.33, "Si66–Si82": 3.57, "Si66–Si65": 3.59, "Si82–Si65": 3.6}, "new_bonds_angstrom": {"Si66–Si81": 2.63}, "largest_move_of_a_host_atom_angstrom": {"within 5 Å": 0.83, "beyond": 0.29}, "hirshfeld_spins": {"Si82": 0.4}, "hyperfine_couplings_MHz": [{"atom": "Si82", "isotope": "Si-29", "isotropic": -328.9, "principal_values": [-434.6, -276.3, -275.9]}, {"atom": "Si78", "isotope": "Si-29", "isotropic": -24.2, "principal_values": [-40.1, -16.3, -16.2]}, {"atom": "Si65", "isotope": "Si-29", "isotropic": -34.0, "principal_values": [-38.8, -32.5, -30.7]}, {"atom": "Si66", "isotope": "Si-29", "isotropic": -20.1, "principal_values": [-23.8, -19.0, -17.5]}], "localised_orbitals": [{"eV": 0.33, "spin": "up", "filling": 1.0, "share_on_the_near_atoms": 0.61, "largest_shares": {"Si66": 0.11, "Si82": 0.1, "Si65": 0.08, "Si94": 0.06}}, {"eV": 0.39, "spin": "up", "filling": 1.0, "share_on_the_near_atoms": 0.59, "largest_shares": {"Si82": 0.13, "Si65": 0.12, "Si89": 0.05, "Si81": 0.05}}, {"eV": 0.39, "spin": "down", "filling": 1.0, "share_on_the_near_atoms": 0.65, "largest_shares": {"Si65": 0.17, "Si66": 0.12, "Si89": 0.08, "Si94": 0.07}}, {"eV": 1.31, "spin": "down", "filling": 0.0, "share_on_the_near_atoms": 0.65, "largest_shares": {"Si82": 0.32}}], "included_correction_for_periodic_images_eV": 0.05, "near_atoms_angstrom": {"Si81": [-0.91, 1.0, 0.69], "Si65": [-1.39, -1.12, -0.95], "Si66": [1.14, 1.42, -0.9], "Si82": [1.36, -1.34, 1.36], "Si94": [-2.42, 0.1, 2.39], "Si58": [2.55, 0.08, -2.38], "Si59": [-0.1, -2.58, -2.39], "Si89": [-0.06, 2.49, 2.54], "Si78": [-2.59, 2.61, -0.01], "Si57": [0.0, 2.75, -2.53], "Si62": [-2.78, -0.02, -2.53], "Si80": [-2.76, -2.67, 0.17], "Si90": [2.59, 0.0, 2.85], "Si91": [0.09, -2.71, 2.73], "Si76": [2.76, -2.73, 0.11], "Si74": [2.73, 2.78, 0.22], "Si97": [-1.19, -1.17, 3.89]}}, "change of HSE06's formation energy in a cell of twice the area, eV": 0.17, "higher_forms_without_the_electronic_search": {"r²SCAN": [{"eV_higher": 0.34, "net_spin_moment_mu_B": 1}]}}, {"charge": "−2", "formation_energy_eV": {"HSE06": 5.12, "HISS": 6.27, "r²SCAN": 4.5}, "in_HSE06": {"net_spin_moment_mu_B": 0, "atoms": [{"atom": "Si81", "bonds_angstrom": {"Si94": 2.471, "Si78": 2.507, "Si66": 2.557, "Si65": 2.584, "Si89": 2.598}, "iao_charge": 0.12, "iao_charge_in_the_clean_stack": -0.01}, {"atom": "Si66", "bonds_angstrom": {"Si57": 2.372, "Si74": 2.378, "Si58": 2.426, "Si81": 2.557}, "bond_angles_degrees": [100.9, 101.5, 101.7, 109.3, 109.6, 132.3], "iao_charge": -0.07, "iao_charge_in_the_clean_stack": 0.0}, {"atom": "Si82", "bonds_angstrom": {"Si91": 2.343, "Si90": 2.363, "Si76": 2.38}, "bond_angles_degrees": [99.1, 99.2, 102.9], "iao_charge": -0.25, "iao_charge_in_the_clean_stack": -0.01}, {"atom": "Si65", "bonds_angstrom": {"Si62": 2.36, "Si80": 2.366, "Si59": 2.415, "Si81": 2.584}, "bond_angles_degrees": [100.6, 101.8, 103.1, 107.6, 108.7, 133.2], "iao_charge": -0.1, "iao_charge_in_the_clean_stack": 0.0}], "distances_across_the_defect_angstrom": {"Si81–Si66": 2.56, "Si81–Si65": 2.58, "Si81–Si82": 2.91, "Si66–Si82": 3.44, "Si82–Si65": 3.47, "Si66–Si65": 3.58}, "new_bonds_angstrom": {"Si65–Si81": 2.58, "Si66–Si81": 2.56}, "largest_move_of_a_host_atom_angstrom": {"within 5 Å": 1.01, "beyond": 0.3}, "localised_orbitals": [{"eV": 0.63, "spin": "both", "filling": 1.0, "share_on_the_near_atoms": 0.65, "largest_shares": {"Si65": 0.14, "Si89": 0.12, "Si66": 0.1, "Si94": 0.09}}, {"eV": 0.91, "spin": "both", "filling": 1.0, "share_on_the_near_atoms": 0.64, "largest_shares": {"Si82": 0.22, "Si78": 0.09, "Si81": 0.06, "Si66": 0.04}}], "included_correction_for_periodic_images_eV": 0.15, "near_atoms_angstrom": {"Si81": [-0.81, 0.84, 0.62], "Si65": [-1.42, -1.08, -0.99], "Si66": [1.12, 1.44, -0.95], "Si82": [1.19, -1.16, 1.3], "Si94": [-2.36, 0.08, 2.39], "Si58": [2.55, 0.1, -2.37], "Si59": [-0.1, -2.56, -2.37], "Si89": [-0.04, 2.44, 2.52], "Si78": [-2.53, 2.56, 0.01], "Si76": [2.69, -2.64, 0.2], "Si57": [0.0, 2.79, -2.54], "Si62": [-2.81, 0.01, -2.54], "Si80": [-2.74, -2.66, 0.18], "Si91": [0.16, -2.69, 2.75], "Si90": [2.59, -0.06, 2.85], "Si74": [2.72, 2.77, 0.22], "Si97": [-1.14, -1.17, 3.93]}}, "change of HSE06's formation energy in a cell of twice the area, eV": 0.05, "higher_forms_without_the_electronic_search": {"r²SCAN": [{"eV_higher": 0.39, "net_spin_moment_mu_B": 0, "new_bonds_angstrom": {"Si65–Si82": 2.57, "Si66–Si82": 2.55, "Si81–Si82": 2.58}, "broken_bonds_angstrom": {"Si76–Si82": 2.68, "Si82–Si90": 2.71}}]}}], "charges_tried_and_not_held": {"r²SCAN": {"−3": "an electron lay in the stack's own empty states, wholly or in part", "−4": "an electron lay in the stack's own empty states, wholly or in part"}}, "agreement_of_the_functionals": {"formation_energies_of_one_sign": "5 of 5"}, "run_times": ["r²SCAN relaxation in our DFT code (234 atoms): 97 s on 16 vCPUs (AMD EPYC).", "search of the defect's forms with the learned potential PET-MAD, 2 runs (233 atoms): 335 to 470 s each on 16 vCPUs (Intel Xeon).", "r²SCAN single point with a search for lower states in our DFT code (234 atoms): 191 s on 16 vCPUs (AMD EPYC).", "r²SCAN rough single points on the proposed forms in our DFT code, 4 runs (233 atoms): 52 to 112 s each on 16 vCPUs (AMD EPYC).", "r²SCAN relaxation in our DFT code, 72 runs (233 to 234 atoms): 11 to 50 s each on one H100.", "relaxations with a learned potential, and not DFT, 10 runs (233 atoms): 6 to 17 s each on one shared H100.", "r²SCAN single point with a search for lower states in our DFT code, 5 runs (233 atoms): 15 to 24 s each on one H100.", "HSE06 relaxation in our DFT code (234 atoms): 419 s on 16 vCPUs (AMD EPYC).", "HSE06 single point with a search for lower states in our DFT code (234 atoms): 46 s on one H200.", "HSE06 relaxation in our DFT code, 14 runs (233 to 467 atoms): 17 to 95 s each on one H100.", "HSE06 single point with a search for lower states in our DFT code, 11 runs (233 atoms): 41 to 134 s each on one H100.", "HISS single point with a search for lower states in our DFT code, 6 runs (233 to 234 atoms): 58 to 94 s each on one H100.", "TASK single point with a search for lower states in our DFT code, 5 runs (233 atoms): 15 to 24 s each on one H100.", "TASK single point with a search for lower states in our DFT code (234 atoms): 209 s on 16 vCPUs (AMD EPYC).", "HSE06 relaxation in our DFT code (468 atoms): 43 s on one H200."]}